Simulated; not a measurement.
{"formula": "Nb14FeIr", "space_group": "P4/mmm", "property": "Mössbauer parameters", "of": {"nucleus": "193Ir"}, "method": {"name": "r²SCAN", "program": "dft", "known_error": "These runs use the DFT code's usual PAW data, as the ground state did."}, "notes": ["The hyperfine field rests on the calculated magnetic order, leaves out its orbital and dipolar parts, which can be as large, and isn't given as a value. It has hardly been tested at this nucleus, and may be several times off.", "Spin–orbit coupling is left out, which can move the gradients at and beside Ir. In our tests it moved some heavy elements' by next to nothing, and Bi's in Bi₂Se₃ by over half.", "The gradients are those of the magnetic state, whose order, uneven filling of the orbitals or slight distortion can give a site a gradient or an asymmetry that the structure's symmetry forbids.", "The remaining notes are on the crystal's structure and ground state.", "r²SCAN puts the magnetic metals Cr, Fe and Co too low in energy beside many of their compounds, so one that has been made can seem unstable, most of all where that element is among its competing phases.", "r²SCAN can give a metal moments that are too large, or that the real one lacks, and can choose the wrong order."], "structure": {"cell": {"a": 6.497, "c": 6.539}, "sites": [["Nb", "1a", 0, 0, 0], ["Nb", "1c", 0.5, 0.5, 0], ["Nb", "2e", 0, 0.5, 0.5], ["Nb", "2f", 0, 0.5, 0], ["Nb", "8r", 0.2492, 0.2492, 0.2547], ["Fe", "1b", 0, 0, 0.5], ["Ir", "1d", 0.5, 0.5, 0.5]], "relaxed_in": "r²SCAN", "starting_structure": "a calculated one from the Alexandria database"}, "values": {"sites": {"Ir": {"isomer_shift_mm_per_s": 1.41, "quadrupole_splitting_mm_per_s": 0.38, "Vzz_1e21_V_per_m2": 2.47, "asymmetry": 0, "Vzz_axis": "along c", "contact_hyperfine_field_T": null}}}, "ground_state": {"method": "r²SCAN", "program": "dft", "energy_above_hull_meV_per_atom": 29, "magnetic_order": "ferromagnetic"}, "notes_on_the_results": {"notes": ["The parameters are for atoms at rest. Velocities are for the γ ray of 73 keV. The splitting has the sign of eQVzz, for the ground level's tabulated quadrupole moment Q of +751 mb (Stone, IAEA, INDC(NDS)-0833, 2021).", "At Ir, a coarser mesh of k-points changes the quadrupole splitting by 0.02 mm/s.", "At Ir the calculation gives a contact hyperfine field of +2.5 T, counted as positive along the crystal's net spin moment.", "By Löwdin's projections in the DFT code, Ir's d orbitals hold 7.80 electrons, and dxy + dx²−y² − (dxz + dyz)/2 − dz² is +0.01, with z along the axis of Vzz. These counts move charge from anions to cations, so they compare only between sites with like neighbours, and to about 0.03 electron. A positive imbalance makes Vzz more positive, but uneven p orbitals, which aren't counted, often outweigh it.", "The isomer shift is against Ir metal, from the density at the nucleus by a straight line that is fitted to the measured shifts of 7 sites. So few sites make the known error itself unsure, and five of them are complex ions, which we calculated in salts of our own choice."]}, "run_times": {"this_property": ["r²SCAN single point with electric field gradients (16 atoms, 686 k-points, spin-polarised): 40 s on 16 vCPUs (AMD EPYC).", "r²SCAN single point with electric field gradients on a coarser k-mesh as a check (16 atoms, 320 k-points, spin-polarised): 2.7 min on 4 vCPUs (Intel Xeon).", "r²SCAN single point (16 atoms, 768 k-points, spin-polarised): 2.1 min on 16 vCPUs (Intel Xeon).", "Together these used 55 vCPU-minutes."]}}